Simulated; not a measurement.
{"formula": "NaH2I", "space_group": "Pmmn", "property": "refractive index and optical absorption", "method": {"name": "r²SCAN+rVV10 by independent particles, moved to HSE06's gap, without excitons, local fields, phonons or spin–orbit coupling", "program": "dft", "known_error": "In our tests on 54 crystals with direct gaps over 1.2 eV, it missed the refractive index measured below the gap by 3% on average, while Abbe numbers were about a quarter too high, and absorption near the edge was often only half the measured."}, "notes": ["Local fields would lower the index and the absorption most for light polarised perpendicular to its layers. In our tests on four layered semiconductors, that index less the one within the layers was 0.2 to 0.6 too high, so a large birefringence may be half the real one, and a small one many times too small or of the wrong sign. If p, d or f levels of I form a band edge, spin–orbit coupling mixes them, which can shrink the spread between polarisations.", "The onsets rest on HSE06's gap, which is too narrow in such halides, and leave out excitons, which lower a real edge and so take back part of that error. In our tests on five, that gap lay from 1.5 eV under the measured edge of absorption to 0.3 above it.", "Coordinates of k are in the reciprocal axes of the conventional cell.", "The remaining notes are on the crystal's structure and ground state.", "The gap in r²SCAN+rVV10 is typically 20 to 30% too narrow, by our tests.", "With spin–orbit coupling a gap in r²SCAN+rVV10 is usually too narrow, so it needn't be nearer the real one than the gap without."], "caution": "Some of these results are doubtful; see the notes after them.", "values": {"refractive_index_at_long_wavelengths": 1.65, "electronic_permittivity": 2.72, "refractive_index_at_589_nm": 1.69, "refractive_index_at_589_nm_by_polarisation": {"along a": 1.69, "along b": 1.72, "along c": 1.65}, "birefringence_at_long_wavelengths": 0.063, "birefringence_at_589_nm": 0.068, "abbe_number": 27, "onset_of_direct_absorption_at_1_per_μm_eV": 5.14, "onset_above_band_gap_eV": 0.05, "onset_of_direct_absorption_at_10_per_μm_eV": 5.59, "direct_absorption_at_589_nm_per_μm": 0, "efficiency_of_an_ideal_solar_cell_0.5_μm_thick_by_direct_absorption_percent": 0.0}, "structure": {"origin_choice": 2, "cell": {"a": 4.428, "b": 4.454, "c": 9.804}, "sites": [["Na", "2a", 0.25, 0.25, 0.1466], ["H", "4e", 0.25, 0.6665, 0.5146], ["I", "2a", 0.25, 0.25, 0.8248]], "relaxed_in": "r²SCAN+rVV10", "starting_structure": "a calculated one from the Alexandria database"}, "ground_state": {"method": "r²SCAN+rVV10", "program": "dft", "energy_above_hull_meV_per_atom": 43, "magnetic_order": "none"}, "notes_on_the_results": {"notes": ["Every transition is moved up by 0.40 eV, which makes the least direct gap 5.11 eV, as in HSE06. The band gap in HSE06 is 5.09 eV, and without phonons nothing is absorbed between the two.", "The transition across r²SCAN+rVV10's least direct gap, at the zone-boundary point k = (0, 0, 0.5), is allowed: its Kane energy 2|p|²/m is 3.33 eV, as a mean over polarisations (10 along a, 0.00 along b and 0.00 along c). Another strong transition lies only 0.04 eV higher, and isn't counted.", "Some polarisation reaches 1 per μm at 5.11 eV, and at 5.29 eV all of them do, a spread of 0.18 eV. By axis, it is first reached at 5.11 eV along a, 5.15 eV along b and 5.29 eV along c.", "Up to 12 eV, the mean ε₂, smoothed by 0.1 eV, has peaks of 4.6 at 6.9 eV, 4.7 at 7.7 eV and 4.5 at 8.5 eV.", "Spin–orbit coupling, which is left out, narrows the least direct gap by 0.33 eV, and may move the onsets by as much.", "The remaining notes are on the crystal's structure and ground state.", "Another structure of this formula, one from Alexandria in space group P2_1/m, lies 13 meV per atom below the crystal."]}, "run_times": {"this_property": ["HSE06 single point with band energies (8 atoms, 36 k-points, bands at 6 k-points): 8 s on 16 vCPUs (Intel Xeon).", "r²SCAN+rVV10 single point with independent-particle optics (8 atoms, 100 k-points, 50-point k-mesh for the optics, 64 bands, k·p interpolation between the k-points): 39 s on 4 vCPUs (Intel Xeon).", "r²SCAN+rVV10 single point with independent-particle optics (8 atoms, 100 k-points, 1 k-point for the optics, 21 empty bands): 17 s on 4 vCPUs (Intel Xeon).", "Together these used 5.9 vCPU-minutes."]}}